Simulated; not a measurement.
{"formula": "OsSbSe", "space_group": "P2_1/c", "property": "vacancy", "of": {"defect": "Os vacancy", "charge": 0}, "method": {"name": "r²SCAN supercell, relaxed in a fixed cell", "program": "dft", "known_error": "In 25 pure metals the vacancy's energy was 0.3 eV from the measured one on average and up to 1.1 eV off, and five vacancies other than O's in compounds with a gap were 0.2 to 1.1 eV too low; no alloy or metallic compound was checked, and of magnetic compounds only two oxides, whose O vacancies were 0.3 and 0.9 eV too high."}, "notes": ["It is in a supercell of 72 atoms that repeats every 12.0 Å.", "In the compound the chemical potential of Os is at most its element's, and wherever it is lower, the vacancy costs less by as much.", "Only the neutral defect was calculated, though in a crystal with a gap a charged one may cost less.", "The values leave out spin–orbit coupling.", "The remaining notes are on the crystal's structure and ground state.", "The gap in r²SCAN is typically 20 to 30% too narrow, by our tests.", "With spin–orbit coupling a gap in r²SCAN is usually too narrow, so it needn't be nearer the real one than the gap without."], "values": {"formation_energy_with_its_atom_put_in_its_element_eV": 2.33, "the_same_with_no_atom_moved_eV": 2.61, "element_as": "hcp Os (space group P6_3/mmc)", "change_of_net_moment_muB": 0.0}, "structure": {"cell": {"a": 6.414, "b": 6.338, "c": 6.454, "beta": 112.8}, "sites": [["Os", "4e", 0.2131, 0.0053, 0.2001], ["Sb", "4e", 0.3553, 0.635, 0.121], ["Se", "4e", 0.1502, 0.1331, 0.8175]], "relaxed_in": "r²SCAN", "starting_structure": "a calculated one from the Materials Project"}, "ground_state": {"method": "r²SCAN", "program": "dft", "energy_above_hull_meV_per_atom": 0, "magnetic_order": "none"}, "notes_on_the_results": {"notes": ["Relaxing moves the nearest atoms: 3 Se by 0.01 Å outwards on average; 3 Sb by 0.01 Å outwards on average.", "The crystal's gap in r²SCAN is 1.24 eV, and the vacancy leaves 2.0 electrons in it, about 0.4 eV above the valence band, and 2.0 empty states in it, about 0.6 eV above the valence band. Further empty levels lie down to about 0.3 eV under the conduction band.", "A learned potential (PET-OMat) gave DFT its first guess, and found no other low minimum by pushing the atoms around this vacancy. Ten further starting structures for DFT had a new bond or two between the vacancy's anions, or one anion moved into the empty site. Those gave no clearly lower form."]}, "run_times": {"this_property": ["The learned potential PET-OMat, relaxations of a supercell with a vacancy (71 atoms, 1 defect position): 31 s on 16 vCPUs (Intel Xeon).", "r²SCAN relaxation in a fixed cell, 12 runs (6 k-points): from 55 s (72 atoms, 5 steps) to 3.1 min (71 atoms, 19 steps) on 16 vCPUs (AMD EPYC), summing to 20 min.", "r²SCAN single point, 24 runs (71 atoms): from 37 s (6 k-points) to 5.1 min (6 k-points, spin-polarised) on 16 vCPUs (AMD EPYC), summing to 65 min.", "r²SCAN single point, 2 runs (12 atoms): 11 s (36 k-points) and 17 s (96 k-points) on 4 vCPUs (AMD EPYC).", "Together these used 23 vCPU-hours.", "Its runs, timed or not, include those on the perfect crystal, but not any shared ones behind its element's energy."]}}